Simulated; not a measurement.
{"formula": "Sr3CaV4O12", "space_group": "P2/m", "property": "Bader charges", "method": {"name": "r²SCAN+U (U = 1 eV on V), with Bader's analysis of the density", "program": "our DFT code", "known_error": "In our tests on over 100 crystals, our DFT code's and VASP's mean charges of an element differed by 0.01 e in the median, and by about 0.3 e at most, in perchlorates, where our DFT code's match a calculation with all the electrons."}, "notes": ["Sites are numbered by element in the order of the structure's list, and are given only where an element's atoms differ by 0.05 e or more.", "A Bader charge is not an oxidation state: in a salt it's usually smaller, and in an alloy it also counts how the atoms share the space.", "Our own script averages the atoms' charges, and gives any maximum of the density on a bond between two like atoms of a non-metal or metalloid to those atoms.", "The remaining notes are on the crystal's structure and ground state.", "r²SCAN+U can choose the wrong magnetic order, or give one to a crystal that really has none.", "A U can give moments to a compound with one d electron that really has none, as it does the metal SrVO₃, and VO₂, whose ions really pair."], "values": {"mean_charges_e": {"Sr": 1.63, "Ca": 1.64, "V": 2.21, "O": -1.28}, "charges_of_unlike_sites_e": {"O1": -1.32, "O2": -1.32, "O3": -1.33, "O4": -1.26, "O5": -1.24, "O6": -1.26, "O7": -1.26}, "mean_basin_volumes_Å3": {"Sr": 15.0, "Ca": 11.8, "V": 6.7, "O": 12.0}}, "structure": {"cell": {"a": 5.358, "b": 3.936, "c": 10.757, "beta": 90.27}, "sites": [["Sr", "1a", 0, 0, 0], ["Sr", "2m", 0.4981, 0, 0.7497], ["Ca", "1c", 0, 0, 0.5], ["V", "1e", 0.5, 0.5, 0], ["V", "1h", 0.5, 0.5, 0.5], ["V", "2n", -0.0022, 0.5, 0.7462], ["O", "1d", 0.5, 0, 0], ["O", "1g", 0.5, 0, 0.5], ["O", "2m", -0.0006, 0, 0.7431], ["O", "2n", 0.2544, 0.5, 0.8605], ["O", "2n", 0.2718, 0.5, 0.359], ["O", "2n", 0.2254, 0.5, 0.6041], ["O", "2n", 0.2437, 0.5, 0.1125]], "relaxed_in": "r²SCAN+U (U = 1 eV on V)", "starting_structure": "a calculated one from the Materials Project"}, "ground_state": {"method": "r²SCAN+U", "program": "our DFT code", "energy_above_hull_meV_per_atom": 32, "magnetic_order": "antiferromagnetic"}, "run_times": {"this_property": ["Our DFT code, r²SCAN+U single point with Bader charges (40 atoms, 96 k-points, spin-polarised): 57 s on 16 vCPUs (AMD EPYC)."]}}